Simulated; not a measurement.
{"material": "A free film of polar orthorhombic (Pca2₁) Hf0.5Zr0.5O2 with (001) faces, 6 layers of cations thick, at its crystal's own lattice, with 1 × (H2O taken up) on each face of the cell", "series": ["A free film of polar orthorhombic (Pca2₁) Hf0.5Zr0.5O2 with (001) faces, 6 layers of cations thick, at its crystal's own lattice, with both faces ended alike. What changes is the ending.", "A free film of a compound in the phase polar orthorhombic (Pca2₁) with (001) faces, 6 layers of cations thick, at its crystal's own lattice, with 1 × (H2O taken up) on each face of the cell. What changes is the compound.", "A free film of Hf0.5Zr0.5O2 with faces that come from the fluorite cube's {100}, 6 layers of cations thick, at its crystal's own lattice, with 1 × (H2O taken up) on each face of the cell. What changes is the phase and its face.", "A free film of polar orthorhombic (Pca2₁) Hf0.5Zr0.5O2 with (001) faces, 6 layers of cations thick, at its crystal's own lattice, with n × (H2O taken up) on each face of the cell. What changes is the number n.", "A free film of polar orthorhombic (Pca2₁) Hf0.5Zr0.5O2 with (001) faces, 6 layers of cations thick, at its crystal's own lattice, with 1 × (H2O taken up) on each face of the cell. What changes is what cancels the polarisation's bound charge."], "method": "Plane-wave PAW DFT in VASP 6.6.1, with static nuclei and a 600 eV cutoff, on a neutral periodic film of Zr6Hf6O26H4 with 14 Å of vacuum and a dipole correction. It was cut from the crystal's r²SCAN+rVV10 structure (indexed on a cell of 5.249, 5.038 and 5.061 Å at 90.0°, 90.0° and 90.0°), with a face of 5.038 × 5.249 Å at 90.0°. Hf and Zr fill alternate planes, which cross the film. Energies are on a 2×2 k-mesh that is shifted off Γ. Levels are on a 2×2 one with Γ, which can miss a band's edge, and so are HSE06's energies, as differences from r²SCAN+rVV10's. One-shot HSE06 is HSE06's energy and levels on r²SCAN+rVV10's orbitals, without self-consistency. There is no vibrational energy, substrate or electrode. The learned potential PET-MAD, with an electrostatic term of ours, relaxed 906 arrangements of a face on 1 cut of the crystal, with the inside held, and then 79 whole films. It also relaxed 2 starts made from the forms that like films take at another thickness or strain, in a smaller cell or in a like compound, or from its own with Hf and Zr exchanged. This film comes from such a start. With steps from PET-MAD, r²SCAN+rVV10 relaxed 4 structures, and this is the lowest. The others ended +0.26, +0.33 and +0.90 eV from it. One that only DFT keeps may have little or no barrier against leaving its phase. No larger cell was searched, and no other phase unless this film or a like one fell into it. Every atom was free, with no symmetry. The other functionals' values are single points on that structure and on its crystal's. By our own marks, a film keeps its phase if at most a twentieth of its middle layers' bonds break, as few are new, and as vectors they lie within 0.35 Å of the crystal's on average. A bond that moves by over 1.2 Å counts as broken.", "known_errors": ["r²SCAN+rVV10's adsorption energies of water, with no vibrations, against 10 heats measured on oxides' powders: 39% off on average (our mark is 25%), and 10 are too large in size; the changes between them are 59% off (mark 50%), and 26 of 33 go the right way. This missed our marks.", "r²SCAN+rVV10's adsorption energies of water and ammonia, with no vibrations, against 6 from thermal desorption off single faces of TiO2 and MgO: 24% off on average (our mark is 25%), and 5 are too large in size; the changes between them are 40% off (mark 50%), and 6 of 6 go the right way. This met our marks.", "r²SCAN+rVV10's surface energies with water, against 7 measured on powders: 62% off on average (our mark is 25%), and 0 are too large in size; the changes between them are 92% off (mark 50%), and 13 of 17 go the right way. This missed our marks.", "The crystals' ionisation energies in HSE06, one-shot or self-consistent, against 9 from photoemission on oxides and GaN: 7% off on average (our mark is 10%), and 3 are too large in size; the changes between them are 71% off (mark 50%), and 24 of 27 go the right way. This missed our marks.", "A search with twice the effort, from another seed, found a lower form, by over 0.02 J/m², in 3 of 34 films with an ending or moved ions that keep their phase. The largest gain was 0.09 J/m², or 8% of their mean surface energy.", "The records give the forms so found, but a film with no such start may have missed as much.", "With hydrogen on the faces, the levels depend on which of several nearly tied arrangements is lowest. In 33 of our first 94 watered films with several forms, those within 0.1 eV of each other differed by over 0.5 eV in the vacuum's step, and by up to 1.9 eV, or 30% of an ionisation energy.", "In PBEsol, Quantum ESPRESSO's energies for each area differ from VASP's by 1.1% on average, in 82 of our bare films.", "On average over the 306 of our bare Hf0.5Zr0.5O2 films that had both, one-shot HSE06 differs from self-consistent HSE06 by 0.2% in the energy for each area, +0.05 eV (+0.6%) in the ionisation energy and +0.13 eV (+2.4%) in the gap."], "doubts": ["Some of these results are doubtful; see the notes after them."], "thickness_at_the_crystal's_density_nm": 1.52, "r²SCAN+rVV10_phase": "Of the 42 bonds that its middle has as cut, it has broken 8, and it has made 5 new. As vectors they lie 0.85 Å from the crystal's. The coordination there is 6.7. So it has left its phase, as it was cut. Of the compound's crystals that we calculated, each turned and strained to fit, the nearest to its middle is monoclinic (P2₁/c), with the atoms a root-mean-square 0.17 Å off, and the next is non-polar orthorhombic (Pbcn), at 0.34 Å. That is no close fit.", "energies": {"about": "The film's energy over that of its crystal and the gases, for the area of its two faces, so it's their mean. The cell takes up 2 H2O, as free molecules at 0 K.", "excess_energy_J_per_m2": {"r²SCAN+rVV10": 0.649, "r²SCAN": 0.447, "PBEsol": 0.39, "LDA": 0.395, "one-shot HSE06": 0.391, "HSE06": 0.384, "spread_as_percent_of_the_main_value": 41}, "the_compound's_usual_phase": "monoclinic (P2₁/c)", "the_film's_energy_over_that_phase's_crystal_and_the_gases_meV_per_cation": {"r²SCAN+rVV10": 217.9, "r²SCAN": 178.4, "PBEsol": 163.1, "LDA": 152.6, "one-shot HSE06": 174.2, "HSE06": 172.8}, "its_own_crystal's_part_of_that_meV_per_cation": {"r²SCAN+rVV10": 39.3, "r²SCAN": 55.3, "PBEsol": 55.8, "LDA": 43.9, "one-shot HSE06": 66.7, "HSE06": 67.1}, "coverage": "3.78 × (H2O taken up) per nm²", "energy_of_the_change_from_the_bare_film_eV": {"for": "each (H2O taken up)", "r²SCAN+rVV10": -1.865, "r²SCAN": -1.693, "PBEsol": -1.691, "LDA": -2.205, "one-shot HSE06": -1.52, "HSE06": -1.527, "methods_agree_on_the_sign": "yes"}}, "r²SCAN+rVV10_stress": {"about": "The film's stress beyond its crystal's, as the mean of its two faces. It's positive where a face would shrink, and x is along the cell's first axis.", "excess_stress_N_per_m": {"xx": -2.94, "yy": 3.11, "xy": 0.9}}, "r²SCAN+rVV10_polarisation": {"the_crystal's_bound_charge_by_formal_charges": "0.91 e on each face of the cell (55 μC/cm²), positive on the bottom"}, "levels_eV": {"the_top's_vacuum_over_the_bottom's": {"r²SCAN+rVV10": 0.41, "r²SCAN": 0.41, "PBEsol": 0.4, "LDA": 0.41, "HSE06": 0.42}, "about_the_edges": "Against the vacuum beside each face. The film's own edges are its last filled and first empty levels, wherever in the film they lie.", "the_film's_own_edges": {"r²SCAN+rVV10": {"top": {"ionisation_energy": 7.07, "electron_affinity": 2.63}, "bottom": {"ionisation_energy": 6.66, "electron_affinity": 2.22}, "gap": 4.44}, "one-shot HSE06": {"top": {"ionisation_energy": 7.82, "electron_affinity": 2.15}, "bottom": {"ionisation_energy": 7.42, "electron_affinity": 1.75}, "gap": 5.67}, "HSE06": {"top": {"ionisation_energy": 7.79, "electron_affinity": 2.23}, "bottom": {"ionisation_energy": 7.37, "electron_affinity": 1.81}, "gap": 5.56}}}, "r²SCAN+rVV10_structure": {"about": "Coordinations are Hoppe's effective ones, with their weighted bond lengths. An anion's charge is Bader's, with its hydrogens'. A face's anions are those down to 1.2 Å under its outer layer of cations.", "space_group_within_0.05_A": "P1", "its_cut_leaves_two_like_faces": false, "the_crystal": {"coordination": 6.8, "bond_A": 2.139, "bader_charge_e": 2.67, "anions": ["4 O on 3 cations at 2.11 Å, -1.33 e", "4 O on 4 cations at 2.18 Å, -1.34 e"]}, "layers_of_cations_from_the_top": {"coordination": [6.1, 6.8, 6.8, 6.7, 6.7, 5.9], "bond_A": [2.109, 2.138, 2.135, 2.133, 2.132, 2.109], "bader_charge_e": [2.64, 2.67, 2.66, 2.66, 2.66, 2.65]}, "spacings_between_them_A": [2.602, 2.636, 2.635, 2.637, 2.625], "their_changes_from_the_crystal's_percent": [2.8, 4.2, 4.1, 4.2, 3.7], "each_face's_anions_and_any_foreign_ones_inside": {"top": ["1 O on 2 cations at 1.99 Å, -1.24 e", "1 O on 3 cations at 2.12 Å, -1.34 e", "2 OH on 2 cations at 2.18 Å, -0.68 e"], "bottom": ["1 O on 2 cations at 2.00 Å, -1.27 e", "1 O on 3 cations at 2.10 Å, -1.32 e", "2 OH on 2 cations at 2.17 Å, -0.68 e"]}, "cell_A": [[5.038, 0.0, 0.0], [-0.002, 5.249, 0.0], [0.0, 0.0, 30.5]], "fractional_positions": {"H": "0.2506 0.3154 0.7701; 0.6049 0.9007 0.7699; 0.6573 0.8183 0.2488; 0.1509 0.1392 0.2299", "O": "0.1143 0.4367 0.7614; 0.5147 0.0443 0.7551; 0.6190 0.5946 0.7543; 0.0486 0.0106 0.7057; 0.5024 0.3867 0.6805; 0.0038 0.4818 0.6748; 0.4616 0.8656 0.6600; 0.9506 0.9191 0.6162; 0.4902 0.2936 0.5971; 0.9966 0.3788 0.5896; 0.5479 0.7626 0.5711; 0.0460 0.8259 0.5298; 0.4981 0.2020 0.5116; 0.9921 0.2854 0.5034; 0.4396 0.6658 0.4838; 0.9438 0.7337 0.4433; 0.4955 0.1090 0.4260; 0.0018 0.1939 0.4171; 0.5546 0.5698 0.3963; 0.0446 0.6414 0.3556; 0.4926 0.0232 0.3408; 0.9863 0.0996 0.3324; 0.4218 0.4750 0.3059; 0.9186 0.5677 0.2685; 0.5170 0.9417 0.2556; 0.0231 0.0556 0.2482", "Hf": "0.7860 0.2926 0.7272; 0.2078 0.1670 0.6450; 0.7868 0.0759 0.5578; 0.2048 0.9820 0.4713; 0.7837 0.8904 0.3851; 0.1940 0.7951 0.2958", "Zr": "0.3094 0.7067 0.7173; 0.7088 0.6053 0.6288; 0.2852 0.5111 0.5432; 0.7058 0.4184 0.4569; 0.2837 0.3277 0.3702; 0.7321 0.2514 0.2873"}}, "notes_on_the_results": {"doubts": ["This film has left the phase that it was cut from, so its values are those of the lowest form that was found, and its energy for each area isn't that phase's surface energy. ", "The bare film leaves this phase, so the energy of the change from it includes that, and is only rough. "]}, "run_times": ["a crystal's r²SCAN+rVV10 relaxation in VASP, with steps from PET-MAD, 6 runs (12 to 24 atoms): 219 to 776 s each on 16 vCPUs (AMD EPYC, Intel Xeon).", "a search of the faces with the learned potential PET-MAD, 5 runs (36 to 42 atoms): 232 to 459 s each on 16 vCPUs (AMD EPYC, Intel Xeon).", "a film's r²SCAN+rVV10 relaxation in VASP, with steps from PET-MAD, 15 runs (36 to 42 atoms): 431 to 4,136 s each on 16 vCPUs (AMD EPYC, Intel Xeon).", "relaxations with the learned potential PET-MAD, 4 runs (36 to 42 atoms): 49 to 91 s each on 8 vCPUs (AMD EPYC, Intel Xeon).", "a film's single points in VASP, in r²SCAN+rVV10, r²SCAN, PBEsol and the LDA, with Bader's charges by critic2, 2 runs (36 to 42 atoms): 469 to 495 s each on 16 vCPUs (Intel Xeon).", "a film's one-shot HSE06 single point in VASP, after one in r²SCAN+rVV10, 2 runs (36 to 42 atoms): 390 to 453 s each on 16 vCPUs (AMD EPYC, Intel Xeon).", "a film's HSE06 single point in VASP, after one in r²SCAN+rVV10, 2 runs (36 to 42 atoms): 2,094 to 2,798 s each on 32 vCPUs (AMD EPYC, Intel Xeon).", "a crystal's single points in VASP, in r²SCAN+rVV10, r²SCAN, PBEsol and the LDA, with Bader's charges by critic2 (12 atoms): 192 s on 8 vCPUs (AMD EPYC).", "a crystal's one-shot HSE06 single point in VASP, after one in r²SCAN+rVV10, 3 runs (12 atoms): 125 to 210 s each on 8 vCPUs (AMD EPYC).", "a crystal's HSE06 single point in VASP, after one in r²SCAN+rVV10 (12 atoms): 576 s on 16 vCPUs (Intel Xeon).", "a crystal's single points in VASP, in r²SCAN+rVV10, r²SCAN, PBEsol and the LDA, with Bader's charges by critic2, 2 runs (12 atoms): 215 to 322 s each on 16 vCPUs (AMD EPYC).", "a crystal's HSE06 single point in VASP, after one in r²SCAN+rVV10, 2 runs (12 atoms): 929 to 1,308 s each on 32 vCPUs (AMD EPYC).", "a molecule's r²SCAN+rVV10 relaxation in VASP, and its single points in the other functionals (3 atoms): 457 s on 16 vCPUs (AMD EPYC)."]}